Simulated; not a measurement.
{"material": "amorphous SiO₂/largely crystalline HfO₂ with an oxide layer of 50% Nb and 50% Sc", "family": "dipole layers between amorphous silica and largely crystalline hafnia", "design": {"dopant": "Sc", "codopant": "Nb", "share": 50}, "added_cations_1e14_per_cm2": {"Nb": 3.63, "Sc": 3.63}, "method": "Learned potentials made this structure. NEP89 quenched the two films, and PET-MAD relaxed them, and then, with every mass set to 25 u, melted the middle of the stack at 5000 K, held it at 3200 K for 4.5 ps, cooled it to 1400 K in 9 ps and then to 100 K, and relaxed it. r²SCAN at 500 eV (PAW, Γ point, dipole correction) then relaxed it for up to 12 steps, towards 0.12 eV/Å. Atoms tagged 0 stayed where the potentials put them, and those tagged 2 moved as one body. The undoped stacks' and crystalline oxides' values were calculated beforehand in the DFT code, with the same PAW files. A threshold shift is the vacuum step of a blank, which is the same stack with a layer of HfO₂, less this stack's.", "check_against_measurements": "This method missed its check: for six elements, differences between mean shifts were 0.32 V off, where 0.25 was allowed and predicting no change gives 0.44. That supports a large change's direction, and not its size. The other quantities are unchecked. No measured shift was compared for Nb. Measured with Sc alone, in other stacks: −0.05 V for a whole film of its oxide, with fixed charge taken out (Adachi et al., ECS Transactions 11(4), 157, 2007).", "limits": "There is no silicon channel, gate metal or fixed charge, and the layer was put at the interface by hand. The potentials have no explicit long-range electrostatics. PET-MAD's energies favour large dipoles more than r²SCAN's do, so it probably exaggerates differences between layers. The slab's free faces can set its gap. The melt's height is fixed by an assumed volume for each oxide, which the added thickness mostly repeats.", "note": "This is one small glass. Its step scatters from glass to glass by 0.6 to 1.2 V, depending on the layer, so only the mean of many is a prediction. A state's shares are as the DFT code divides it among the atoms, and another division would give other shares.", "zero_of_the_shifts": "The blank only adds HfO₂ to HfO₂, which should shift nothing, yet its vacuum step lies 0.26 ± 0.05 V from that of the stack with no layer, for an unknown cause. So the zero of these shifts is unsure by about that much, and those from the blank were mostly more negative than the measured ones. This layer's mean shift is negative from the blank and positive from the stack with no layer, so the calculation doesn't show which way it moves a threshold.", "threshold_shift_of_all_cells_V": {"mean": -0.1, "standard_error": 0.065, "cells": 128, "mean_from_the_stack_with_no_layer": 0.164}, "r2SCAN": {"vacuum_step_hafnia_less_silica_eV": -1.524, "slab_gap_eV": 3.582, "highest_filled_state_shares": {"O": 0.94, "Si": 0.0, "Hf": 0.05, "Sc": 0.0, "Nb": 0.01}, "lowest_empty_state_shares": {"O": 0.33, "Si": 0.0, "Hf": 0.04, "Sc": 0.04, "Nb": 0.58}, "threshold_shift_V": 0.608, "largest_force_left_eV_per_angstrom": 0.068, "dopants": {"Nb": {"effective_coordination_number": 4.64, "oxygen_bond_angstrom": 1.913, "share_of_its_oxygens_on_Si": 0.22, "share_of_its_oxygens_on_Hf": 0.61}, "Sc": {"effective_coordination_number": 4.96, "oxygen_bond_angstrom": 2.094, "share_of_its_oxygens_on_Si": 0.33, "share_of_its_oxygens_on_Hf": 0.53}}, "Si_O_Si_bridges": 43, "oxygens_on_one_Si": 10, "O_O_bonds": 0}, "structure_from_the_learned_potentials": {"cell_angstrom": [10.5, 10.5, 30.0], "elements": "O O O O O O O O O O Si O O Si O Si O Si Si Si O O Si O Si Si O O O O O O O O O Si Si Si Si O O O O Si Si Si Si O O O O O O Si O Si Si Si O Si Si O O O Si O O O O O O O O O Hf O O Hf O O O O Hf Hf O Hf Hf O O O O O O O Hf Hf Hf O O O Hf O O O O Hf O O O O O Hf Hf O O O O Hf O O O Hf Hf O O Hf Hf O O O Hf O Hf O O Hf Hf O Hf O Hf O O O O O O O Sc O O O O Nb O O O O O Sc Nb Sc O O Nb O Sc Nb", "tags": "111111010110011001101100110001111110100000001100101011010100010101000000212212122222111121121111122112211112221212222211212122112222211111212211111111111111111111111111", "positions_angstrom": [[1.179, 4.296, 13.476], [4.205, 4.591, 13.224], [9.07, 10.049, 11.003], [1.14, 0.38, 10.387], [9.96, 4.577, 11.358], [9.2, 3.45, 13.718], [4.453, 9.65, 7.136], [9.347, 0.595, 13.434], [8.537, 1.467, 6.687], [8.86, 6.828, 11.325], [1.41, 5.892, 13.676], [7.376, 3.233, 5.374], [0.946, 4.693, 7.376], [3.306, 0.814, 12.766], [5.706, 0.314, 10.996], [6.876, 3.673, 9.298], [5.668, 2.308, 6.899], [5.685, 9.531, 11.934], [1.557, 1.932, 10.66], [7.638, 4.477, 6.415], [7.551, 4.698, 10.342], [6.989, 2.116, 9.752], [7.037, 1.801, 6.159], [3.736, 7.984, 9.195], [8.039, 3.254, 14.887], [10.236, 10.239, 9.905], [4.227, 7.091, 6.788], [0.634, 2.072, 6.968], [2.06, 8.692, 7.269], [9.408, 8.619, 13.169], [4.03, 1.829, 13.794], [4.431, 6.006, 10.953], [7.06, 9.634, 12.785], [0.535, 2.406, 11.846], [10.404, 6.43, 13.577], [10.15, 5.696, 7.4], [9.046, 7.056, 12.952], [1.544, 3.213, 7.705], [5.978, 0.838, 9.546], [6.539, 0.26, 5.782], [0.088, 8.867, 9.102], [5.784, 6.479, 8.765], [7.687, 3.846, 7.913], [4.573, 2.698, 8.025], [3.968, 6.0, 12.499], [4.927, 7.177, 9.969], [0.469, 8.68, 7.52], [9.09, 5.178, 6.274], [5.678, 8.243, 10.953], [5.279, 3.87, 8.94], [2.059, 4.798, 18.063], [10.352, 9.984, 6.744], [3.014, 1.679, 11.4], [8.675, 9.925, 12.579], [9.738, 0.863, 8.874], [10.404, 3.679, 12.639], [5.798, 6.813, 7.157], [8.99, 5.478, 10.429], [4.536, 1.378, 8.981], [9.944, 0.983, 7.274], [3.575, 8.362, 7.606], [7.733, 6.606, 13.732], [6.461, 5.6, 6.328], [1.961, 0.165, 13.358], [6.073, 9.755, 6.999], [9.855, 9.876, 16.15], [9.519, 5.755, 8.893], [6.605, 8.215, 6.847], [3.15, 3.108, 7.364], [6.627, 10.364, 8.415], [1.504, 2.949, 9.293], [10.481, 7.232, 7.002], [4.72, 1.319, 22.808], [6.798, 9.776, 16.266], [1.218, 8.04, 24.198], [1.216, 9.294, 22.615], [0.748, 1.96, 15.684], [6.467, 5.456, 23.098], [2.727, 1.594, 18.052], [1.22, 6.569, 22.81], [6.466, 4.081, 24.568], [8.214, 9.296, 22.615], [9.968, 5.457, 23.098], [4.72, 2.788, 24.2], [5.168, 3.635, 18.804], [1.337, 1.233, 19.804], [4.718, 9.84, 20.398], [4.748, 1.449, 20.105], [8.217, 6.572, 22.808], [5.857, 8.166, 19.752], [4.75, 6.372, 18.182], [1.221, 4.043, 22.618], [1.303, 6.661, 19.92], [6.587, 0.007, 20.984], [4.98, 1.602, 18.057], [1.399, 8.453, 20.587], [1.695, 2.968, 17.102], [2.97, 1.641, 24.626], [2.967, 4.082, 24.576], [6.947, 1.108, 18.232], [8.134, 4.487, 20.536], [9.963, 1.642, 24.625], [2.97, 6.892, 24.626], [7.997, 5.757, 18.944], [8.283, 1.786, 15.639], [5.841, 8.496, 17.553], [0.554, 2.938, 18.937], [6.467, 9.332, 24.573], [8.218, 1.324, 22.799], [4.718, 6.571, 22.806], [2.305, 7.553, 17.387], [9.965, 0.206, 23.099], [4.412, 3.309, 20.637], [6.466, 6.89, 24.625], [9.968, 6.892, 24.624], [4.724, 9.295, 22.613], [4.715, 4.044, 22.617], [2.967, 0.206, 23.098], [2.712, 0.016, 20.926], [2.479, 2.813, 20.556], [1.217, 1.319, 22.815], [4.714, 6.584, 20.126], [4.719, 8.04, 24.198], [6.998, 6.972, 16.803], [2.968, 9.333, 24.567], [8.218, 2.79, 24.194], [0.417, 0.363, 14.659], [6.228, 5.264, 20.963], [8.218, 4.048, 22.612], [6.472, 1.639, 24.622], [8.217, 8.041, 24.199], [9.966, 4.084, 24.569], [6.47, 0.204, 23.097], [9.714, 8.12, 20.258], [2.231, 6.487, 14.966], [1.374, 4.654, 20.007], [8.238, 0.744, 19.973], [10.146, 0.567, 20.876], [1.218, 2.792, 24.202], [7.944, 4.292, 16.123], [2.969, 5.454, 23.102], [9.963, 9.333, 24.57], [3.283, 5.19, 20.86], [3.048, 3.846, 15.858], [1.779, 9.401, 15.552], [7.832, 9.079, 18.448], [4.686, 7.172, 13.401], [5.236, 5.203, 15.741], [3.296, 5.777, 16.722], [6.572, 3.276, 14.149], [4.652, 10.024, 18.337], [10.08, 7.495, 17.475], [7.94, 2.66, 20.136], [4.719, 3.361, 14.708], [9.415, 0.703, 18.337], [4.658, 8.087, 15.857], [5.217, 2.367, 16.251], [4.285, 9.873, 12.79], [3.414, 8.079, 20.563], [6.182, 6.811, 14.879], [1.026, 8.756, 17.194], [3.311, 8.341, 14.498], [2.376, 6.452, 12.47], [10.0, 5.01, 20.918], [8.237, 0.354, 16.837], [1.258, 9.674, 18.884], [6.564, 5.051, 17.327], [8.796, 7.543, 18.814]]}, "structure_after_r2SCAN": {"cell_angstrom": [10.5, 10.5, 30.0], "elements": "O O O O O O O O O O Si O O Si O Si O Si Si Si O O Si O Si Si O O O O O O O O O Si Si Si Si O O O O Si Si Si Si O O O O O O Si O Si Si Si O Si Si O O O Si O O O O O O O O O Hf O O Hf O O O O Hf Hf O Hf Hf O O O O O O O Hf Hf Hf O O O Hf O O O O Hf O O O O O Hf Hf O O O O Hf O O O Hf Hf O O Hf Hf O O O Hf O Hf O O Hf Hf O Hf O Hf O O O O O O O Sc O O O O Nb O O O O O Sc Nb Sc O O Nb O Sc Nb", "tags": "111111010110011001101100110001111110100000001100101011010100010101000000212212122222111121121111122112211112221212222211212122112222211111212211111111111111111111111111", "positions_angstrom": [[1.14, 4.218, 13.445], [4.173, 4.442, 13.064], [9.015, 9.998, 10.932], [1.137, 0.342, 10.358], [9.98, 4.529, 11.299], [9.176, 3.361, 13.597], [4.453, 9.65, 7.136], [9.338, 0.567, 13.312], [8.537, 1.467, 6.687], [8.908, 6.816, 11.276], [1.408, 5.804, 13.582], [7.376, 3.233, 5.374], [0.946, 4.693, 7.376], [3.302, 0.691, 12.649], [5.724, 0.266, 10.981], [6.876, 3.673, 9.298], [5.668, 2.308, 6.899], [5.7, 9.46, 11.883], [1.574, 1.889, 10.612], [7.638, 4.477, 6.415], [7.547, 4.698, 10.344], [6.984, 2.115, 9.757], [7.037, 1.801, 6.159], [3.736, 7.984, 9.195], [8.012, 3.12, 14.73], [10.221, 10.227, 9.889], [4.227, 7.091, 6.788], [0.634, 2.072, 6.968], [2.06, 8.692, 7.269], [9.442, 8.599, 13.106], [4.017, 1.665, 13.712], [4.396, 5.926, 10.844], [7.059, 9.547, 12.755], [0.559, 2.346, 11.8], [10.43, 6.406, 13.53], [10.15, 5.696, 7.4], [9.084, 7.032, 12.894], [1.544, 3.213, 7.705], [5.978, 0.838, 9.546], [6.539, 0.26, 5.782], [0.088, 8.867, 9.102], [5.784, 6.479, 8.765], [7.687, 3.846, 7.913], [4.573, 2.698, 8.025], [3.928, 5.866, 12.378], [4.909, 7.145, 9.945], [0.469, 8.68, 7.52], [9.09, 5.178, 6.274], [5.705, 8.167, 10.926], [5.279, 3.87, 8.94], [2.129, 4.651, 17.872], [10.352, 9.984, 6.744], [3.041, 1.609, 11.315], [8.655, 9.875, 12.508], [9.738, 0.863, 8.874], [10.398, 3.607, 12.566], [5.798, 6.813, 7.157], [8.997, 5.454, 10.41], [4.536, 1.378, 8.981], [9.944, 0.983, 7.274], [3.575, 8.362, 7.606], [7.77, 6.554, 13.641], [6.461, 5.6, 6.328], [1.943, 0.027, 13.168], [6.073, 9.755, 6.999], [9.879, 9.714, 15.938], [9.519, 5.755, 8.893], [6.605, 8.215, 6.847], [3.15, 3.108, 7.364], [6.627, 10.364, 8.415], [1.504, 2.949, 9.293], [10.481, 7.232, 7.002], [4.827, 1.143, 22.571], [6.818, 9.63, 16.052], [1.324, 7.864, 23.96], [1.322, 9.118, 22.377], [0.778, 1.815, 15.512], [6.573, 5.279, 22.86], [2.806, 1.45, 17.826], [1.327, 6.392, 22.573], [6.573, 3.904, 24.33], [8.321, 9.12, 22.378], [10.074, 5.281, 22.86], [4.826, 2.612, 23.962], [5.277, 3.502, 18.559], [1.46, 1.086, 19.594], [4.807, 9.706, 20.178], [4.848, 1.318, 19.888], [8.324, 6.395, 22.57], [5.953, 8.019, 19.542], [4.791, 6.224, 18.011], [1.327, 3.866, 22.38], [1.403, 6.507, 19.72], [6.675, -0.148, 20.758], [5.057, 1.444, 17.841], [1.466, 8.3, 20.344], [1.752, 2.826, 16.91], [3.076, 1.465, 24.388], [3.074, 3.906, 24.339], [7.007, 0.936, 18.038], [8.241, 4.302, 20.296], [10.069, 1.466, 24.388], [3.076, 6.716, 24.388], [8.073, 5.56, 18.707], [8.267, 1.653, 15.461], [5.895, 8.356, 17.364], [0.633, 2.77, 18.748], [6.574, 9.156, 24.336], [8.325, 1.148, 22.562], [4.824, 6.394, 22.569], [2.36, 7.439, 17.201], [10.072, 0.03, 22.861], [4.536, 3.18, 20.397], [6.573, 6.713, 24.387], [10.074, 6.716, 24.386], [4.83, 9.119, 22.375], [4.821, 3.867, 22.379], [3.074, 0.03, 22.86], [2.821, -0.118, 20.707], [2.603, 2.682, 20.317], [1.323, 1.142, 22.577], [4.799, 6.458, 19.946], [4.826, 7.864, 23.96], [7.039, 6.824, 16.651], [3.074, 9.157, 24.329], [8.324, 2.614, 23.956], [0.424, 0.236, 14.484], [6.323, 5.082, 20.73], [8.324, 3.872, 22.374], [6.579, 1.463, 24.385], [8.323, 7.864, 23.961], [10.073, 3.907, 24.332], [6.576, 0.027, 22.86], [9.779, 7.937, 19.951], [2.278, 6.39, 14.831], [1.468, 4.5, 19.802], [8.346, 0.548, 19.745], [10.257, 0.373, 20.649], [1.324, 2.616, 23.965], [7.93, 4.15, 15.964], [3.075, 5.278, 22.865], [10.069, 9.157, 24.333], [3.38, 5.048, 20.648], [3.086, 3.71, 15.672], [1.83, 9.296, 15.376], [7.903, 8.944, 18.208], [4.666, 7.019, 13.28], [5.251, 5.067, 15.577], [3.346, 5.65, 16.551], [6.57, 3.157, 13.954], [4.71, 9.882, 18.134], [10.135, 7.321, 17.205], [8.07, 2.473, 19.914], [4.729, 3.233, 14.538], [9.48, 0.543, 18.102], [4.699, 7.939, 15.703], [5.288, 2.271, 16.078], [4.278, 9.749, 12.704], [3.493, 7.952, 20.33], [6.187, 6.673, 14.736], [1.068, 8.62, 16.988], [3.349, 8.232, 14.356], [2.34, 6.31, 12.334], [10.093, 4.845, 20.69], [8.266, 0.193, 16.63], [1.332, 9.549, 18.664], [6.564, 4.873, 17.182], [8.835, 7.361, 18.523]]}, "run_times": ["melt and quench of 2 cells with the learned potential PET-MAD, 64 runs (168 atoms): 2,104 to 5,550 s each on 4 vCPUs (AMD EPYC, Intel Xeon).", "r²SCAN relaxation, 128 runs (168 atoms): 101 to 1,248 s each on 16 vCPUs (AMD EPYC, Intel Xeon).", "HSE06 single point, 4 runs (168 atoms): 422 to 907 s each on 16 vCPUs (AMD EPYC, Intel Xeon)."]}